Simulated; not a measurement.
{"formula": "SrCuZn6", "space_group": "P4/mmm", "property": "orbital make-up of the electronic states", "method": {"name": "r²SCAN, with Löwdin's projections of the states", "program": "our DFT code", "known_error": "In our tests on 61 crystals, our DFT code and VASP agreed within 0.05 eV on a centre and 1 point on a share nine times in ten, but another choice of orbitals often changes a share by 10 to 60% of itself, and typically moves a centre by 0.1 eV, or by 0.3 for an early metal's d and 0.7 for a metal's p."}, "notes": ["Our DFT code projects the states on free atoms' orbitals, made orthogonal by Löwdin's method, and our own script averages over energy, so counts and shares are approximate.", "A shell's centre is the mean energy of the middle 80% of its filled states, over all its element's atoms, and its marks are the means around their 10% and 90% points. Its count includes its share of the bonds, so a formally empty shell has one too.", "In our tests against measurement (in arXiv:1505.05245 and arXiv:2007.11150), r²SCAN put the d states of Zn and Cd 1.6 to 3.2 eV too high.", "Energies are from the Fermi level, and states are counted down to −12 eV, or −17 for Zn 3d. A shell may have gaps between its marks, so its centre is a mean and needn't be a level. Weight in a distant band can pull a mark far out, and the centre too.", "Densities of states are of both spins, and are converged to about 5%, except beside narrow peaks and in dips. Those at the Fermi level are averaged over about 0.1 eV, so beside a steep edge they take in its tail.", "The empty d shell of Sr is projected on for the shares, and not for the counts.", "The d shell of Sr is wide enough to take in part of the neighbours' states, so its weight at the Fermi level can be too high."], "caution": "Some of these results are doubtful; see the notes after them.", "values": {"filled_shells": {"Cu 3d": {"electrons_per_atom": 9.8, "centre_eV": -3.32, "lower_mark_eV": -4.2, "upper_mark_eV": -2.7}, "Zn 3d": {"electrons_per_atom": 10.0, "centre_eV": -7.39, "lower_mark_eV": -7.8, "upper_mark_eV": -6.9}}, "states_at_the_fermi_level_per_eV_per_atom": 0.41, "mean_states_per_eV_per_atom_in_ranges_from_the_fermi_level": {"−1.5 to 0 eV": 0.38, "−0.3 to 0 eV": 0.43, "0 to 0.3 eV": 0.41, "0 to 1.5 eV": 0.36}, "shares_at_the_fermi_level_percent": {"Sr 4d": 23, "Cu 3d": 2, "Zn 3d": 1, "the rest": 74}, "states_at_the_fermi_level_per_eV_per_atom_of_its_element": {"Sr 4d": 0.75, "Cu 3d": 0.066, "Zn 3d": 0.007}}, "structure": {"cell": {"a": 4.229, "c": 8.112}, "sites": [["Sr", "1a", 0, 0, 0], ["Cu", "1b", 0, 0, 0.5], ["Zn", "2h", 0.5, 0.5, 0.1579], ["Zn", "4i", 0, 0.5, 0.339]], "relaxed_in": "r²SCAN", "starting_structure": "a calculated one from the Alexandria database"}, "ground_state": {"method": "r²SCAN", "program": "our DFT code", "energy_above_hull_meV_per_atom": 110, "magnetic_order": "none"}, "notes_on_the_results": {"notes": ["Within 1.5 eV of the Fermi level the density of states, per eV and atom and averaged over about 0.1 eV, is highest (0.44) at −0.50 eV. Within 1.5 eV of the Fermi level it is lowest (0.26) at the lower end of that range.", "The rest of the states lies in shells that aren't named, such as most elements' outer s, or in no orbital, as between the atoms. At the Fermi level it is so large that the named shells are a poor description. Most metals' empty p shells aren't projected on, so their neighbours' counts and shares take in part of that weight."]}, "run_times": {"this_property": ["Our DFT code, r²SCAN single point with density of states, 2 runs (8 atoms, 405 k-points, 2,048-point k-mesh for the density of states): 14 to 15 s each on 16 vCPUs (AMD EPYC).", "Of these, the runs added for the analysis of the shells (methods run: r²SCAN) used 3.7 vCPU-minutes.", "Of these, the runs added for the analysis of the Fermi level (methods run: r²SCAN) used 4.0 vCPU-minutes.", "A calculation may also rest on runs that weren't added for it."]}}